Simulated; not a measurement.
{"formula": "PuZn3As3", "space_group": "R-3", "property": "orbital make-up of the electronic states", "method": {"name": "r²SCAN, with Löwdin's projections of the states", "program": "our DFT code", "known_error": "In our tests on 61 crystals, our DFT code and VASP agreed within 0.05 eV on a centre and 1 point on a share nine times in ten, but another choice of orbitals often changes a share by 10 to 60% of itself, and typically moves a centre by 0.1 eV, or by 0.3 for an early metal's d and 0.7 for a metal's p."}, "notes": ["Our DFT code projects the states on free atoms' orbitals, made orthogonal by Löwdin's method, and our own script averages over energy, so counts and shares are approximate.", "A shell's centre is the mean energy of the middle 80% of its filled states, over all its element's atoms, and its marks are the means around their 10% and 90% points. Its count includes its share of the bonds, so a formally empty shell has one too.", "In our tests against measurement (in arXiv:1505.05245 and arXiv:2007.11150), r²SCAN put the d states of Zn and Cd 1.6 to 3.2 eV too high.", "Energies are from the valence-band top, and states are counted down to −12 eV, or −17 for Pu 6d, Zn 3d, As 4s and As 4p. A shell may have gaps between its marks, so its centre is a mean and needn't be a level. Weight in a distant band can pull a mark far out, and the centre too.", "In reality the 5f states of Pu are much changed by spin–orbit coupling and by correlation, which are left out, so their figures are only a rough guide.", "The shares of the highest filled and the lowest empty state are means over any states that are degenerate with them. Those within 0.3 eV can differ, since a flatter band nearby can outweigh that state.", "The rest of the states lies in shells that aren't named, such as most elements' outer s, or in no orbital, as between the atoms. Most metals' empty p shells aren't projected on, so their neighbours' counts and shares take in part of that weight.", "The d shell of Pu is wide enough to take in part of the neighbours' states, so its weight in the filled states can be too high.", "The remaining notes are on the crystal's structure and ground state.", "A partly filled 5f shell has several states in r²SCAN, and a calculation can end in one that is up to 0.1 eV per atom above the lowest, with another gap and another ranking of the magnetic orders.", "The ground state's band edges weren't searched for again with spin–orbit coupling, so its gap with that may be too wide. The ground state's two gaps alone don't show whether spin–orbit coupling has inverted the bands.", "r²SCAN can choose the wrong magnetic order, or give one to a crystal that really has none."], "caution": "The crystal's structure or ground state is in some doubt; see the notes after the results.", "values": {"filled_shells": {"Pu 6d": {"electrons_per_atom": 2.3, "centre_eV": null, "lower_mark_eV": null, "upper_mark_eV": -1.6}, "Pu 5f": {"electrons_per_atom": 5.4, "centre_eV": -1.28, "lower_mark_eV": -2.3, "upper_mark_eV": -0.7}, "Zn 3d": {"electrons_per_atom": 10.0, "centre_eV": -7.76, "lower_mark_eV": -8.0, "upper_mark_eV": -7.5}, "As 4s": {"electrons_per_atom": 1.6, "centre_eV": -11.32, "lower_mark_eV": -12.2, "upper_mark_eV": -6.6}, "As 4p": {"electrons_per_atom": 4.3, "centre_eV": -3.14, "lower_mark_eV": -6.1, "upper_mark_eV": -1.3}}, "shares_within_0.3_eV_of_the_valence_band_top_percent": {"As 4p": 58, "Pu 5f": 30, "Pu 6d": 4, "Zn 3d": 3, "As 4s": 1, "the rest": 4}, "shares_within_0.3_eV_of_the_conduction_band_bottom_percent": {"Pu 5f": 84, "As 4p": 8, "Pu 6d": 4, "As 4s": 1, "the rest": 4}, "shares_of_the_highest_filled_state_percent": {"As 4p": 69, "Pu 5f": 24, "Zn 3d": 3, "Pu 6d": 1, "the rest": 3}, "shares_of_the_lowest_empty_state_percent": {"Pu 5f": 91, "As 4p": 3, "Pu 6d": 2, "the rest": 3}}, "structure": {"cell": {"a": 7.161, "c": 20.614}, "sites": [["Pu", "6c", 0, 0, 0.1663], ["Zn", "18f", 0.002, 0.3361, 0.6219], ["As", "18f", 0.0012, 0.3318, 0.415]], "relaxed_in": "r²SCAN", "starting_structure": "a calculated one from the Alexandria database"}, "ground_state": {"method": "r²SCAN", "program": "our DFT code", "energy_above_hull_meV_per_atom": 0, "magnetic_order": "antiferromagnetic"}, "notes_on_the_results": {"notes": ["Part of Pu 6d lies far down, among the s bands, which pull its lower mark down to −11.7 eV, and can pull its centre too, which comes out at −4.77 eV, so neither is given as a value.", "The remaining notes are on the crystal's structure and ground state.", "The ground state's moments on plutonium are the spins alone, without the orbital moments that spin–orbit coupling brings. The real moments on plutonium, and their order, may be quite different, or they may vanish.", "In its magnetic order, a distortion strains the crystal by up to 0.3% and shifts atoms by up to 0.03 Å, which is averaged out in the structure that is given.", "In r²SCAN, a gap as narrow as this crystal's is often half the real one, or less."]}, "run_times": {"this_property": ["Our DFT code, r²SCAN single point with density of states (28 atoms, 75 k-points, 360-point k-mesh for the density of states, spin-polarised): 11 min on 16 vCPUs (Intel Xeon)."]}}